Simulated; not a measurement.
{"formula": "Ca2Ta2O7", "space_group": "C2/m", "property": "point defect", "of": {"defect": "interstitial H"}, "method": {"name": "DD-RSH-CAM supercell at one k-point, with the atoms held where r²SCAN left them after a search in PBEsol, and corrected for its size", "program": "VASP 6.6.1, with our DFT code for the band gap and the permittivities, and pydefect 0.10.1 for the correction", "known_error": "Hydrogen's levels were 0.13 eV from measured ones on average in eight semiconductors, though in wide gaps it came out deep where a shallow state is also seen."}, "notes": ["Charges from +1 to −1 were calculated, in a supercell of 66 atoms whose images lie 9.7 Å apart. There, at one mean-value k-point, away from Γ, VASP relaxed ten defect structures with PBEsol, and then, with r²SCAN, the best at each charge that the defect held. A relaxation stops, often at its first step in the second functional, once it is predicted to gain under 4 meV more in the first or 8 meV in the second, and that gain is counted. One that runs out of steps may have up to 50 meV left. The size correction (after Kumagai and Oba) uses a static permittivity of 6.7 to 14.2 by axis.", "Only its likeliest places were calculated, so a lower one may have been missed. Only the nearest neighbours are listed, so longer bonds may be left out.", "The remaining notes are on the crystal's structure and ground state.", "In a wide-gap oxide of Ti, V, Nb, Ta, Mo or W, the gap in r²SCAN is typically 0 to 15% below the measured edge of absorption, by our tests."], "caution": "Some of these results are doubtful; see the notes after them.", "structure": {"cell": {"a": 6.709, "b": 9.698, "c": 5.514, "beta": 100.68}, "sites": [["Ca", "4g", 0, 0.3122, 0], ["Ta", "4i", 0.255, 0, 0.3906], ["O", "2c", 0, 0, 0.5], ["O", "4i", 0.4345, 0, 0.707], ["O", "8j", 0.2265, 0.1588, 0.2055]], "relaxed_in": "r²SCAN", "starting_structure": "a calculated one from the Alexandria database"}, "values": {"host_band_gap_eV": 8.38, "stable_charges": [1, -1], "transition_levels": [{"charges": "+1/-1", "above_valence_band_eV": 5.84, "below_conduction_band_eV": 2.54}]}, "ground_state": {"method": "r²SCAN", "program": "our DFT code", "energy_above_hull_meV_per_atom": 58, "magnetic_order": "none"}, "notes_on_the_results": {"notes": ["VASP then ran DD-RSH-CAM on three of the defect's structures and on the perfect cell, with the atoms held. Those are the states that were stable in r²SCAN or might become so, and the hybrid hasn't tested any other charge. The valence-band top is the perfect cell's highest level, moved by r²SCAN's step from its k-point to the true top, and the gap of 8.4 eV is DD-RSH-CAM's by our DFT code. These values leave out spin–orbit coupling, which narrows the ground state's gap by 0.05 eV. DD-RSH-CAM's share of exact exchange falls from 100% at short range to 31% at long range, which is the inverse of the crystal's electronic permittivity, and is half way between at 0.4 Å. Where a band edge is made of d levels whose shell isn't full, DD-RSH-CAM's gap can be far too wide: by 1 to 3 eV in the monoxides from MnO to NiO (Liu et al., 2020, J. Phys.: Condens. Matter 32, 015502). In our tests it is 0.7 eV too wide in TiO₂, whose shell is empty, and in LiCoO₂, whose cobalt has no moment, it is 6.5 eV where HSE06 gives 4.2.", "As the Fermi level rises through the gap, the defect's charge goes from +1 to −1. (+1/−1) lies 5.84 eV above the valence-band top and 2.54 eV below the conduction-band bottom. It takes more than one electron at once (negative U), and there the charge 0 lies 0.27 eV higher.", "Counting from the valence-band top, the study from r²SCAN's energies, in HSE06's gap of 6.2 eV, has (+1/−1) at 4.23 eV. That puts (+1/−1) 2.02 eV below HSE06's conduction-band bottom.", "At a charge of +1, it has 1 O at 1.01 Å. At a charge of −1, it has 1 Ta at 1.93 Å, and one O atom has moved 0.8 Å away from it.", "At a charge of 0, DD-RSH-CAM leaves a force of 1.0 eV/Å, net of any in the perfect cell, on an atom of a localised state that misses being stable by 0.27 eV, so that state might gain up to some tenths of an eV by relaxing.", "The remaining notes are on the crystal's structure and ground state.", "The crystal lies 58 meV per atom above another structure of this formula, one built by analogy with a form of Ca₂Nb₂O₇, in space group P2_1.", "Another structure of this formula, a measured one (COD 1001177) in space group Fd-3m, lies 42 meV per atom below the crystal."]}, "run_times": {"this_property": ["Our DFT code, r²SCAN DFPT permittivity and Born charges with their ground state (11 atoms, 60 k-points, further k-points of its own for the field's response): 9 s on 16 vCPUs (AMD EPYC).", "Our DFT code, RPA@r²SCAN dielectric matrix at one q-point with its ground state (11 atoms, 3 k-points, 735 empty bands, 150 eV screening cutoff): 9 s on 16 vCPUs (AMD EPYC).", "Our DFT code, DD-RSH-CAM single point (11 atoms, 30 k-points): 27 s on 16 vCPUs (AMD EPYC).", "Our DFT code, DD-RSH-CAM's screened stand-in single point with band energies (11 atoms, 30 k-points, bands at 7 k-points): 97 s on 16 vCPUs (Intel Xeon).", "Our DFT code, r²SCAN single point (11 atoms, 60 k-points): 6 s on 4 vCPUs (AMD EPYC).", "Our DFT code, HSE06 single point with band energies (11 atoms, 30 k-points, bands at 7 k-points): 57 s on 16 vCPUs (AMD EPYC).", "Our DFT code, r²SCAN single point with band energies (11 atoms, 135 k-points, bands at 4 k-points): 7 s on 4 vCPUs (AMD EPYC).", "Our DFT code, r²SCAN DFPT Γ-point phonons, permittivity and Born charges with their ground state (11 atoms, 60 k-points, further k-points of its own for the field's response): 20 s on 16 vCPUs (AMD EPYC).", "pydefect, finite-size charge corrections, 12 runs: 2 to 3 s each on 4 vCPUs (AMD EPYC), summing to 33 s.", "Its runs, timed or not, include those on the perfect crystal, and the semilocal search for the defect's structures."]}}